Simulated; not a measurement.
{"series": "The Pt–Al system", "what_changes": "the share of Al, and with it the structure", "about": "These values are gathered from the members' own records, and the series may have further members that aren't given here. A pair of members is compared in the methods that have both. The methods disagree on it if two put it in opposite orders, each by more than any stated margin, and it's otherwise too close to tell if one is within that margin. Signs are counted likewise. A percentage is null where the mean size is within the margin. Agreement between methods doesn't show that they're right.", "quantities": [{"quantity": "the mean ρλ at 295 K, in 1e-16 Ω m²", "methods_and_checks": ["Plane-wave PAW DFT in our DFT code, on perfect crystals, each at its functional's own 0 K lattice."], "members": [{"member": "Cu (fcc), as the reference", "r²SCAN": 6.57, "PBEsol": 6.52, "RPBE": 6.92, "r²SCAN with spin–orbit coupling": 6.58, "LAK": 6.59, "TASK": 6.57, "HSE06": 6.58, "r²SCAN in VASP": 6.57}, {"member": "Pt (fcc)"}, {"member": "PtAl (B20)", "r²SCAN": 37.3, "PBEsol": 36.9, "RPBE": 33.0, "r²SCAN with spin–orbit coupling": 39.2, "LAK": 39.8, "TASK": 39.2, "HSE06": 38.9}, {"member": "Pt2Al3 (space group P-3m1)", "note": "In HSE06 the program warned of a possible lower state, with a gap or unpaired spins, though true metals can get that warning too. A search of the primitive cell found none.", "r²SCAN": 17.2, "PBEsol": 17.0, "RPBE": 17.5, "r²SCAN with spin–orbit coupling": 17.8, "LAK": 17.3, "TASK": 17.4, "HSE06": 17.1}, {"member": "PtAl2 (fluorite)", "note": "In HSE06 the program warned of a possible lower state, with a gap or unpaired spins, though true metals can get that warning too. A search of the primitive cell found none.", "r²SCAN": 8.18, "PBEsol": 8.15, "RPBE": 8.42, "r²SCAN with spin–orbit coupling": 8.57, "LAK": 8.18, "TASK": 8.22, "HSE06": 8.13}]}, {"quantity": "the bulk's mean phonon-limited resistivity at 295 K, in µΩ cm", "methods_and_checks": [{"for": ["Cu (fcc), as the reference", "Pt (fcc)"], "about": "Plane-wave PAW DFT in our DFT code, on perfect crystals, each at its functional's own 0 K lattice. The linearised Boltzmann equation was solved with harmonic phonons and their couplings from density-functional perturbation theory. It leaves out thermal expansion, anharmonicity, defects, and scattering by other electrons or by spins. A mean resistivity is that of the mean conductivity. A mean free path is the Fermi surface's ρλ over the resistivity, unless it's weighted by the current. This method passed its lab check on elemental metals. At room temperature the main method differed from the measured phonon-limited resistivities of 7 nonmagnetic cubic metals by 8% on average (6 too low), and gave no value for one hexagonal one. In the one magnet, whose scattering by spins it leaves out, it was 55% too low. It differed from less certain values for Ru by 13% on average (all too low)."}, {"for": ["PtAl (B20)", "Pt2Al3 (space group P-3m1)", "PtAl2 (fluorite)"], "about": "Plane-wave PAW DFT in our DFT code, on perfect crystals, each at its functional's own 0 K lattice. The linearised Boltzmann equation was solved with harmonic phonons and their couplings from density-functional perturbation theory. It leaves out thermal expansion, anharmonicity, defects, and scattering by other electrons or by spins. A mean resistivity is that of the mean conductivity. A mean free path is the Fermi surface's ρλ over the resistivity, unless it's weighted by the current. This method missed its lab check. At room temperature the main method differed from the measured phonon-limited resistivities of 10 compounds by a factor of 1.6 on average (7 too low). Studies of one compound can differ by 70%. It differed from 16 less certain values, most of which include defects' resistance, by a factor of 1.9 on average (15 too low)."}], "members": [{"member": "Cu (fcc), as the reference", "r²SCAN": 1.66, "PBEsol": 1.62, "RPBE": 1.87}, {"member": "Pt (fcc)"}, {"member": "PtAl (B20)", "r²SCAN": 22.5, "PBEsol": 23.7, "RPBE": 24.9, "r²SCAN with spin–orbit coupling": 29.0}, {"member": "Pt2Al3 (space group P-3m1)", "r²SCAN": 5.92, "PBEsol": 6.04, "RPBE": 6.81, "r²SCAN with spin–orbit coupling": 6.67}, {"member": "PtAl2 (fluorite)", "r²SCAN": 6.74, "PBEsol": 6.58, "RPBE": 7.21, "r²SCAN with spin–orbit coupling": 7.62}]}, {"quantity": "the mean resistivity of a 10 nm square line with diffuse walls at 295 K, in µΩ cm", "methods_and_checks": ["Plane-wave PAW DFT in our DFT code, on perfect crystals, each at its functional's own 0 K lattice. Each film or square line is a flawless single crystal at 295 K, with the bulk's bands, and with walls that are assumed to scatter every electron diffusely. Grain boundaries, liners, surface states and confinement are left out, so the narrowest widths only show that model's limit. It's solved in the relaxation-time approximation, in which each state takes the transport time of the nearest patch of the Fermi surface in the bulk's full Boltzmann solution for scattering by phonons. A mean is over 192 evenly spread orientations, as for long grains in series. This model passed its lab check on elemental metals' films. With diffuse faces the main method differed from 16 measured rises in resistivity of thin single-crystal films, of 6 elemental metals and nearly all from one laboratory, by 39% on average (12 too low), where our limit for passing is 50%, and gave about half of the one magnet's. It differed from 12 less certain values by a factor of 1.5 on average. An earlier study of this model missed a stricter limit on more films. Lines are unchecked. No compound has a firm check."], "members": [{"member": "Cu (fcc), as the reference", "r²SCAN": 8.12, "PBEsol": 8.03, "RPBE": 8.68}, {"member": "Pt (fcc)"}, {"member": "PtAl (B20)", "note": "Crystals of this chiral structure can have topological surface states that conduct, which this model lacks, so its narrow films and lines may be far too resistive.", "r²SCAN": 60.0, "PBEsol": 60.9, "RPBE": 58.4, "r²SCAN with spin–orbit coupling": 68.9}, {"member": "Pt2Al3 (space group P-3m1)", "r²SCAN": 25.8, "PBEsol": 25.4, "RPBE": 26.7, "r²SCAN with spin–orbit coupling": 28.1}, {"member": "PtAl2 (fluorite)", "r²SCAN": 14.7, "PBEsol": 14.5, "RPBE": 15.4, "r²SCAN with spin–orbit coupling": 16.0}]}]}